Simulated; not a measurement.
{"formula": "AgTeCl5", "space_group": "Cc", "property": "electric field gradients and quadrupole couplings", "method": {"name": "r²SCAN+rVV10", "program": "dft", "known_error": "In our tests on 74 crystals, 83 quadrupole couplings of various elements lay typically 10% from the measured ones, and within 25% four times in five, though small ones can be far off."}, "notes": ["The gradients are for atoms at rest. Vzz is the tensor's principal value of largest size. A coupling is the size of eQVzz/h, for the isotope's tabulated quadrupole moment Q (Stone, IAEA, INDC(NDS)-0833, 2021). A site's number counts its element's sites in the structure's order.", "Spin–orbit coupling is left out, which can move the gradients at and beside Te. In our tests it moved some heavy elements' by next to nothing, and Bi's in Bi₂Se₃ by over half.", "The remaining notes are on the crystal's structure and ground state.", "r²SCAN+rVV10 puts Cu's and Ag's filled d levels too high, so such a compound's gap is typically 1 to 2 eV too narrow, and can close.", "With spin–orbit coupling a gap in r²SCAN+rVV10 is usually too narrow, so it needn't be nearer the real one than the gap without."], "structure": {"cell": {"a": 10.849, "b": 8.794, "c": 8.816, "beta": 109.89}, "sites": [["Ag", "4a", 0, 0.0926, 0], ["Te", "4a", 0.2343, 0.254, 0.7429], ["Cl", "4a", 0.071, 0.3394, 0.8725], ["Cl", "4a", 0.167, 0.0239, 0.265], ["Cl", "4a", 0.3072, 0.4745, 0.2543], ["Cl", "4a", 0.3826, 0.2185, 1.0026], ["Cl", "4a", 0.411, 0.1741, 0.6416]], "relaxed_in": "r²SCAN+rVV10", "starting_structure": "a calculated one from the Alexandria database"}, "values": {"sites": {"Ag": {"Vzz_1e21_V_per_m2": -7.3, "asymmetry": 0.49}, "Te": {"Vzz_1e21_V_per_m2": -17.9, "asymmetry": 0.34}, "Cl1": {"Vzz_1e21_V_per_m2": 16.1, "asymmetry": 0.35, "Vzz_axis": "towards a neighbouring Te", "isotope": "35Cl", "quadrupole_coupling_size_MHz": 31.8, "highest_NQR_line_MHz": 16.3}, "Cl2": {"Vzz_1e21_V_per_m2": 13.7, "asymmetry": 0.75, "Vzz_axis": "towards a neighbouring Te", "isotope": "35Cl", "quadrupole_coupling_size_MHz": 27.1, "highest_NQR_line_MHz": 14.8}, "Cl3": {"Vzz_1e21_V_per_m2": 18.2, "asymmetry": 0.47, "Vzz_axis": "towards a neighbouring Te", "isotope": "35Cl", "quadrupole_coupling_size_MHz": 36.0, "highest_NQR_line_MHz": 18.7}, "Cl4": {"Vzz_1e21_V_per_m2": 32.5, "asymmetry": 0.07, "Vzz_axis": "towards a neighbouring Te", "isotope": "35Cl", "quadrupole_coupling_size_MHz": 64.2, "highest_NQR_line_MHz": 32.1}, "Cl5": {"Vzz_1e21_V_per_m2": 18.6, "asymmetry": 0.29, "Vzz_axis": "towards a neighbouring Te", "isotope": "35Cl", "quadrupole_coupling_size_MHz": 36.8, "highest_NQR_line_MHz": 18.6}}}, "ground_state": {"method": "r²SCAN+rVV10", "program": "dft", "energy_above_hull_meV_per_atom": 54, "magnetic_order": "none"}, "notes_on_the_results": {"notes": ["By Löwdin's projections, Cl3's p orbital along the axis of Vzz holds 1.58 electrons, and the two across it 1.92 each on average; Cl4's p orbital along the axis of Vzz holds 1.38 electrons, and the two across it 1.94 each on average; Cl5's p orbital along the axis of Vzz holds 1.57 electrons, and the two across it 1.93 each on average. These counts move charge from anions to cations, so they compare only between sites with like neighbours, and to about 0.03 electron. In our tests such counts followed large changes of a gradient, but not always those of about 10%."]}, "run_times": {"this_property": ["r²SCAN+rVV10 single point with electric field gradients (14 atoms, 147 k-points): 22 s on 16 vCPUs (Intel Xeon).", "r²SCAN+rVV10 single point (14 atoms, 147 k-points): 35 s on 16 vCPUs (Intel Xeon).", "Together these used 15 vCPU-minutes."]}}